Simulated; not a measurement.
{"property": "formation energy and charge levels of a defect in a 2D semiconductor or insulator", "host": "monolayer MoTe₂ (2H)", "formula": "MoTe2", "defect": "Co on a site of Mo beside a vacancy on a site of Te", "symbol": "Co_Mo–v_Te", "series": ["Atoms on a site of Mo, beside a vacancy on a site of Te, in monolayer MoTe₂, with what is put in changing", "Monolayers with Co on the site of a cation beside a vacancy on the site of an anion, with the host changing"], "method": "Plane-wave PAW DFT in our DFT code, on a free-standing monolayer that repeats only in its plane, with no symmetry and no vibrations. r²SCAN+rVV10 made 96 rough relaxations in a cell of 36 sites at one k-point, from different sites, remade bonds, random moves and net spins, and from the lowest neutral shapes among 120 relaxations in the learned potential PET-MAD and in another. r²SCAN+rVV10 relaxed the lowest few at each charge in the main cell of 108 sites at Γ, and HSE06, which has no dispersion here, relaxed the lowest few of those, and each charge's shape at the next. r²SCAN+rVV10 also tried HSE06's lowest. rev-vdW-DF2 relaxed only r²SCAN+rVV10's lowest, or failing that HSE06's. Each of these three functionals has its own lattice, which is held. Forces were brought under 0.025 eV/Å. The charges from −2 to +2 were tried. The screened hybrid is a single point on HSE06's structure. It is r²SCAN with a share of exact exchange that follows the sheet's calculated screening, from 5% at short range to 100% at long range. Spin–orbit coupling is only in the values that name it, which are single points with any moment along the normal. Each listed charge's lowest state in the main cell was tested by our DFT code's search for lower electronic states. A charged cell is corrected to a lone defect by our own form of the dielectric-slab correction (after Komsa and others, Phys. Rev. X 4, 031044), with r²SCAN+rVV10's static polarisabilities and the far atoms' potentials.", "lab_check_and_known_error": "This kind missed its lab check for levels, sites and ionisation energies, and passed it for the type of doping. The levels were measured by tunnelling in Mo and W dichalcogenides on substrates, while these sheets are free, and are themselves uncertain by 0.1 to 0.35 eV. With spin–orbit shifts added, HSE06's one-electron levels missed 21 measured depths by 0.30 eV on average (14% of the gap, against a mark of 10%), mostly by being shallower, and ordered 87% of clearly different pairs rightly. Its charge transition levels missed 12 by 0.29 eV (15%), the screened hybrid's by 0.27 (14%), and both ordered only 55% rightly. HSE06 had the measured type of doping in 24 of 26 cases, and the site, shape or spin in 10 of 14, some of them measured on thicker crystals, and two hosts' ionisation energies missed by 3% on average. Before doubtful measurements were set aside those were 25 of 29, 10 of 15 and, for three hosts, 6%. No formation energy was checked against a measurement. In r²SCAN+rVV10, and mostly in Mo and W dichalcogenides, a cell about twice as large moved formation energies and levels by 0.02 eV on average (under 1% of the mean energy or gap), though a shallow carrier's can move by 0.2. In that functional VASP repeated 49 formation energies to 0.02 eV on average (0.7% of their mean size), and 99 levels to under 0.01 eV (0.3% of the gap). In 59 cases from across this kind, a search with three times the starts found an HSE06 state that was over 0.1 eV lower (4% of a typical gap) at 10 of 195 charges, by up to 0.85 eV, though at none in a Mo or W dichalcogenide.", "definitions": "A defect counts as named while its guests stay near their sites and no other atom leaves its own by most of a bond. Other defects of the same atoms, such as swaps, weren't searched in full. Charge transition levels are thermodynamic, between the lowest shapes and spins found at each charge, and include the weakly screened energy of charging a sheet in vacuum. Of the band gaps, only the screened hybrid's and G₀W₀'s have that energy too, so a level just beyond another method's edge (a negative depth) can be inside a free sheet's gap. The screened hybrid's depths can be a few tenths of an eV too large, as its gap is mostly wider than G₀W₀'s and lacks spin–orbit coupling. A substrate or a dielectric would narrow the gap, and make donors and acceptors shallower. A carrier spreads over the cell if its mean weight on the outer half of the atoms is over 60% of that on all. A charge that is only such a carrier isn't counted, and a method that doesn't hold a charge has no value for its levels. A defect that is positive at mid-gap acts as a donor, and one that is negative as an acceptor, while a neutral one may still be a deep trap. There two charges are given where a level lies within 0.1 eV, and a neutral defect's spread carrier counts as given up. The screening length is 2π times the in-plane polarisability. One-electron levels are Kohn–Sham eigenvalues above that method's valence band, aligned by the far atoms with no charge correction. They're among the ten bands on either side of the last filled one, less those that spread over the cell. Without spin or spin–orbit coupling each holds two electrons. HSE06's solid reservoirs have r²SCAN+rVV10's cells, which are scaled to its own minimum unless they hold layers, chains or molecules. In a limit that is rich in one of the host's elements, the monolayer sets the other's, and no further compound is considered. A method in which the monolayer is unstable against its elements has no such limits. Heights count from the bent sheet, and nearest atoms are in Å from the defect's middle, with z along the normal. Moments are Hirshfeld's. A small v is a vacancy.", "notes": ["The functionals differ over magnetic metals, and HSE06 suits them least, so formation energies from metallic Co are less sure, though the levels don't rest on that. In HSE06, r²SCAN+rVV10 and rev-vdW-DF2 that metal has 2.0, 1.7 and 1.6 μB, and a cohesion of 3.2, 4.9 and 5.2 eV an atom.", "Co_Mo–v_Te(+2) has opposed moments in HSE06, which favours them, so it may be a broken-symmetry stand-in for the true spin state. Its largest moment is 1.8 μB there, and 1.1 in r²SCAN+rVV10.", "Co_Mo–v_Te(+2) ended with other moments in rev-vdW-DF2 than it started with.", "Co_Mo–v_Te(+1) has another spin within 0.05 eV in HSE06, so its spin is undecided.", "Co_Mo–v_Te(+1) has opposed moments in HSE06, which favours them, so it may be a broken-symmetry stand-in for the true spin state. Its largest moment is 1.7 μB there, and 1.0 in r²SCAN+rVV10.", "Co_Mo–v_Te(0) has another spin within 0.05 eV in HSE06, so its spin is undecided.", "Co_Mo–v_Te(0) has opposed moments in HSE06, which favours them, so it may be a broken-symmetry stand-in for the true spin state. Its largest moment is 1.2 μB there, and 1.1 in r²SCAN+rVV10.", "Co_Mo–v_Te(-1) has opposed moments in HSE06, which favours them, so it may be a broken-symmetry stand-in for the true spin state. Its largest moment is 1.6 μB there, and 1.1 in r²SCAN+rVV10.", "Co_Mo–v_Te(-2) has opposed moments in HSE06, which favours them, so it may be a broken-symmetry stand-in for the true spin state. Its largest moment is 1.3 μB there, and 1.1 in r²SCAN+rVV10.", "In HSE06 the charge -2 is stable over less than 0.15 eV, which is within the method's error."], "host_values": {"lattice_constants_Å": {"HSE06": [3.512], "r²SCAN+rVV10": [3.54], "rev-vdW-DF2": [3.538]}, "bonds_in_HSE06_Å": {"Mo–Te": [2.7]}, "band_gap_eV": {"HSE06": 1.57, "screened hybrid": 1.9, "r²SCAN+rVV10": 1.17, "rev-vdW-DF2": 1.11, "r²SCAN+rVV10 with spin–orbit coupling": 1.04, "G₀W₀ from r²SCAN, on HSE06's structure": 1.67}, "valence_band_from_the_vacuum_eV": {"HSE06": -5.22, "screened hybrid": -5.4, "r²SCAN+rVV10": -5.08, "rev-vdW-DF2": -5.08, "r²SCAN+rVV10 with spin–orbit coupling": -4.95}, "static_screening_length_in_r²SCAN+rVV10_Å": 67.6, "carriers_trapped_by_the_perfect_sheet": {"about": "In the same cells and methods, the sheet with no defect was searched for a pair of holes or of electrons that traps itself, from joined atoms and broken bonds, and in HSE06 for a single carrier, from a few distortions. A positive depth means that they are lower trapped than in the band, and a negative one that the state is metastable. No barrier to trapping was calculated, and none of this was checked against a measurement.", "states": [{"carriers": "an electron", "structure_in_HSE06": "No bond is made or broken. The largest moment is 0.78 μB, on Mo.", "transition": "(0/-1)", "below_the_conduction_band_eV": {"HSE06": -0.06, "screened hybrid": 0.02}}, {"carriers": "two electrons", "structure_in_HSE06": "No bond is made or broken. The largest moment is 0.80 μB, on Mo.", "transition": "(0/-2)", "below_the_conduction_band_eV": {"HSE06": -0.33, "screened hybrid": -0.24}}]}, "formation_energy_eV_per_formula_unit": {"HSE06": -1.0, "r²SCAN+rVV10": -0.66, "rev-vdW-DF2": -0.53}}, "formation_energy_when_neutral_eV": {"from hcp Co, bcc Mo and solid Te (P3_121)": {"HSE06": 3.36, "r²SCAN+rVV10": 3.17, "rev-vdW-DF2": 3.1}, "on the two limits": "They are lower bounds, since a guest's own compounds with the host's elements may form first, which can raise them by several eV.", "Mo-rich, with Co from hcp Co": {"HSE06": 2.86, "r²SCAN+rVV10": 2.84, "rev-vdW-DF2": 2.83}, "Te-rich, with Co from hcp Co": {"HSE06": 2.36, "r²SCAN+rVV10": 2.51, "rev-vdW-DF2": 2.57}}, "energy_to_part_it_into_its_two_neutral_defects_eV": {"HSE06": 1.47, "r²SCAN+rVV10": 1.52, "rev-vdW-DF2": 1.22}, "charge_with_the_Fermi_level_at_mid_gap": {"HSE06": "0 or -1", "screened hybrid": "0", "r²SCAN+rVV10": "0", "rev-vdW-DF2": "0 or -1"}, "charges_stable_within_the_gap": {"HSE06": [1, 0, -1, -2], "screened hybrid": [1, 0, -1, -2]}, "charge_transition_levels": [{"transition": "(+2/+1)", "from_the_vacuum_eV": {"HSE06": -5.39, "screened hybrid": -5.53, "r²SCAN+rVV10": -5.55, "rev-vdW-DF2": -5.47, "r²SCAN+rVV10 with spin–orbit coupling": -5.52}, "above_the_valence_band_eV": {"HSE06": -0.17, "screened hybrid": -0.13, "r²SCAN+rVV10": -0.47, "rev-vdW-DF2": -0.39, "r²SCAN+rVV10 with spin–orbit coupling": -0.57}, "below_the_conduction_band_eV": {"HSE06": 1.74, "screened hybrid": 2.03, "r²SCAN+rVV10": 1.65, "rev-vdW-DF2": 1.5, "r²SCAN+rVV10 with spin–orbit coupling": 1.61}}, {"transition": "(+1/0)", "from_the_vacuum_eV": {"HSE06": -4.98, "screened hybrid": -5.09, "r²SCAN+rVV10": -5.13, "rev-vdW-DF2": -5.05, "r²SCAN+rVV10 with spin–orbit coupling": -5.1}, "above_the_valence_band_eV": {"HSE06": 0.23, "screened hybrid": 0.3, "r²SCAN+rVV10": -0.06, "rev-vdW-DF2": 0.03, "r²SCAN+rVV10 with spin–orbit coupling": -0.16}, "below_the_conduction_band_eV": {"HSE06": 1.34, "screened hybrid": 1.6, "r²SCAN+rVV10": 1.23, "rev-vdW-DF2": 1.07, "r²SCAN+rVV10 with spin–orbit coupling": 1.2}}, {"transition": "(0/-1)", "from_the_vacuum_eV": {"HSE06": -4.49, "screened hybrid": -4.27, "r²SCAN+rVV10": -4.39, "rev-vdW-DF2": -4.45, "r²SCAN+rVV10 with spin–orbit coupling": -4.37}, "above_the_valence_band_eV": {"HSE06": 0.72, "screened hybrid": 1.12, "r²SCAN+rVV10": 0.69, "rev-vdW-DF2": 0.63, "r²SCAN+rVV10 with spin–orbit coupling": 0.58}, "below_the_conduction_band_eV": {"HSE06": 0.84, "screened hybrid": 0.78, "r²SCAN+rVV10": 0.48, "rev-vdW-DF2": 0.47, "r²SCAN+rVV10 with spin–orbit coupling": 0.46}}, {"transition": "(-1/-2)", "from_the_vacuum_eV": {"HSE06": -3.72, "screened hybrid": -3.8, "r²SCAN+rVV10": -3.74, "rev-vdW-DF2": -3.79, "r²SCAN+rVV10 with spin–orbit coupling": -3.72}, "above_the_valence_band_eV": {"HSE06": 1.5, "screened hybrid": 1.6, "r²SCAN+rVV10": 1.33, "rev-vdW-DF2": 1.29, "r²SCAN+rVV10 with spin–orbit coupling": 1.22}, "below_the_conduction_band_eV": {"HSE06": 0.07, "screened hybrid": 0.3, "r²SCAN+rVV10": -0.16, "rev-vdW-DF2": -0.18, "r²SCAN+rVV10 with spin–orbit coupling": -0.19}, "notes_on_the_results": {"caution": ["In HSE06 the perfect sheet's own level for trapped electrons is deeper than this one or within 0.2 eV of it, so in this step the defect holds them little better, if at all."]}}], "agreement_of_the_methods": "HSE06, r²SCAN+rVV10 and rev-vdW-DF2 agree on the sign of the formation energy from the elements, and span 0.26 eV, or 8% of the largest. HSE06, screened hybrid, r²SCAN+rVV10 and rev-vdW-DF2 agree on its charge at mid-gap, though a level lies close to there. From the vacuum, the 4 functionals' (+2/+1) levels span 0.16 eV, or 10% of HSE06's gap. From the vacuum, the 4 functionals' (+1/0) levels span 0.15 eV, or 10% of HSE06's gap. From the vacuum, the 4 functionals' (0/-1) levels span 0.22 eV, or 14% of HSE06's gap. From the vacuum, the 4 functionals' (-1/-2) levels span 0.08 eV, or 5% of HSE06's gap.", "states": [{"charge": 2, "method": "HSE06", "net_spin_μB": 1, "structure": "One Te lies in the sheet's middle plane, bridging two atoms, with 2 Mo at 2.54 and 3.06 Å and 1 Co at 2.75 Å. One Mo lies in the sheet's middle plane, in a hollow, with 2 Mo at 2.66 Å and 7 Te at 2.71 (×4), 2.92 (×2) and 3.06 Å. One Co lies 0.52 Å sideways from a site of Mo, with 5 Te at 2.54 (×4) and 2.75 Å and 2 Mo at 3.12 and 3.16 Å. A site of Te is empty. A site of Te is empty. A site of Mo is empty, and around it Te–Te is 3.60 (×2) and 3.93 (×2) Å, against 3.51 and 3.57 Å in the perfect sheet. Of the host's atoms, these have drawn together: Mo–Mo from 3.51 to 3.12 Å.", "largest_moments_μB": ["Co 1.78", "Mo -0.36", "Mo -0.29", "Te -0.09", "Te -0.09", "Te -0.07", "Te -0.07"], "Bader_charges_e": ["Te -0.38", "Mo +0.66", "Co +0.32"], "one_electron_levels_in_the_gap_eV": {"HSE06": ["0.73: up, empty, 66% on Mo, 31% on Te", "0.82: up, empty, 68% on Mo, 30% on Te", "1.17: up, empty, 60% on Mo, 36% on Te", "1.27: up, empty, 65% on Te, 22% on Mo, 14% on Co", "1.38: up, empty, 55% on Mo, 42% on Te", "1.41: up, empty, 73% on Mo, 26% on Te", "1.49: up, empty, 58% on Mo, 41% on Te", "0.72: down, empty, 64% on Mo, 31% on Te, 6% on Co", "0.91: down, empty, 69% on Mo, 27% on Te", "1.31: down, empty, 67% on Mo, 25% on Te, 9% on Co", "1.37: down, empty, 63% on Mo, 36% on Te", "1.44: down, empty, 62% on Mo, 31% on Te, 7% on Co", "1.49: down, empty, 58% on Mo, 42% on Te"], "r²SCAN+rVV10 with spin–orbit coupling": ["0.21: empty", "0.28: empty", "0.41: empty", "0.46: empty", "0.55: empty", "0.77: empty", "0.81 (×2): empty", "0.90: empty", "0.95 (×3): empty"]}, "charge_correction_eV": 2.52, "nearest_atoms": ["Te 0.54 0.14 0.00", "Mo -2.12 1.64 0.00", "Co 0.75 -2.60 0.00", "Te 2.55 -3.02 -1.73", "Te 2.55 -3.02 1.72", "Te -0.99 -3.16 -1.77", "Mo 2.85 1.21 0.00", "Te -0.99 -3.16 1.77", "Mo -2.44 4.27 0.00", "Mo -4.59 0.65 0.00", "Te -0.74 3.09 1.80", "Te -0.74 3.10 -1.80", "Te -2.75 -0.28 -1.80", "Te -2.76 -0.28 1.81", "Te -4.18 2.85 -1.68", "Te -4.18 2.85 1.68", "Mo -0.95 -5.21 0.00", "Mo 2.63 -5.13 0.00", "Te 4.34 0.00 1.86", "Te 4.34 0.00 -1.86", "Mo 4.41 -1.95 0.00", "Te 2.66 3.05 -1.90", "Te 2.66 3.05 1.90", "Mo -2.86 -2.30 0.00", "Mo 1.08 4.09 0.00", "Te 0.86 -6.16 -1.78", "Te 0.86 -6.16 1.79"], "next_states_found": [{"higher_by_eV": {"HSE06": 0.35}, "net_spin_μB": 1, "structure": "One Te lies 1.79 Å inwards and 0.12 Å sideways from a site of Te, with 2 Mo at 2.55 and 2.59 Å and 1 Co at 2.56 Å. One Co lies 0.65 Å sideways from a site of Mo, with 5 Te at 2.51 (×2) and 2.55 (×3) Å and 2 Mo at 3.02 and 3.08 Å. A site of Te is empty, and around it Mo–Mo is 4.33 Å, against 3.51 Å in the perfect sheet. Of the host's atoms, these have drawn together: Mo–Mo from 3.51 to 2.99 Å, Mo–Mo from 3.51 to 3.05 Å and Mo–Mo from 3.51 to 3.15 Å. Its moments are opposed (a broken-symmetry state), so this isn't a true gap between multiplets."}]}, {"charge": 1, "method": "HSE06", "net_spin_μB": 2, "structure": "One Te lies 1.79 Å inwards and 0.14 Å sideways from a site of Te, with 1 Co at 2.55 Å and 2 Mo at 2.56 Å. One Co lies 0.66 Å sideways from a site of Mo, with 5 Te at 2.51 (×2) and 2.56 (×3) Å and 2 Mo at 3.01 and 3.08 Å. A site of Te is empty, and around it Mo–Mo is 4.33 Å, against 3.51 Å in the perfect sheet. Of the host's atoms, these have drawn together: Mo–Mo from 3.51 to 3.12 Å, Mo–Mo from 3.51 to 3.14 Å and Mo–Mo from 3.51 to 3.15 Å.", "largest_moments_μB": ["Co -1.67", "Mo 1.11", "Mo 1.09", "Mo 0.40", "Mo 0.38", "Mo -0.34", "Mo 0.31"], "Bader_charges_e": ["Te -0.32", "Co +0.25"], "one_electron_levels_in_the_gap_eV": {"HSE06": ["1.13: up, empty, 60% on Mo, 26% on Te, 14% on Co", "1.21: up, empty, 62% on Mo, 38% on Te", "1.25: up, empty, 59% on Mo, 29% on Te, 12% on Co", "1.41: up, empty, 56% on Te, 40% on Mo", "1.55: up, empty, 56% on Mo, 40% on Te", "0.78: down, empty, 72% on Mo, 26% on Te", "0.90: down, empty, 69% on Mo, 30% on Te", "1.04: down, empty, 58% on Mo, 35% on Te, 7% on Co", "1.22: down, empty, 60% on Te, 26% on Mo, 14% on Co", "1.41: down, empty, 63% on Mo, 34% on Te", "1.50: down, empty, 64% on Mo, 36% on Te"], "r²SCAN+rVV10 with spin–orbit coupling": ["0.28: empty", "0.35: empty", "0.42: empty", "0.73: empty", "0.78 (×3): empty", "0.97: empty"]}, "charge_correction_eV": 0.65, "nearest_atoms": ["Te 0.05 0.57 0.01", "Co -0.08 -1.98 0.01", "Te -1.80 -2.37 1.79", "Te -1.80 -2.37 -1.78", "Te 1.79 -2.29 1.72", "Te 1.79 -2.29 -1.72", "Mo 2.20 1.96 0.00", "Mo -2.13 1.93 0.00", "Mo -1.86 -4.41 0.00", "Mo 1.85 -4.38 0.00", "Te -1.74 3.75 -1.89", "Te -1.74 3.76 1.89", "Te 1.78 3.76 -1.90", "Te 1.78 3.77 1.90", "Mo -3.57 -1.27 0.00", "Te -3.56 0.67 -1.87", "Te -3.56 0.68 1.88", "Te 3.62 0.69 -1.88", "Te 3.62 0.69 1.88", "Mo 3.66 -1.24 0.00", "Te 0.01 -5.36 1.76", "Te 0.01 -5.36 -1.75", "Mo 0.02 4.58 0.00"], "next_states_found": [{"higher_by_eV": {"HSE06": 0.03}, "net_spin_μB": 4, "structure": "One Te lies 1.79 Å inwards and 0.16 Å sideways from a site of Te, with 1 Co at 2.57 Å and 2 Mo at 2.57 Å. One Co lies 0.70 Å sideways from a site of Mo, with 5 Te at 2.52 (×4) and 2.57 Å and 2 Mo at 3.01 Å. A site of Te is empty, and around it Mo–Mo is 4.29 Å, against 3.51 Å in the perfect sheet. Of the host's atoms, these have drawn together: Mo–Mo from 3.51 to 3.13 Å (×2). Its moments are opposed (a broken-symmetry state), so this isn't a true gap between multiplets."}, {"higher_by_eV": {"HSE06": 0.07}, "net_spin_μB": 0, "structure": "One Te lies 1.79 Å inwards and 0.13 Å sideways from a site of Te, with 1 Co at 2.56 Å and 2 Mo at 2.56 Å. One Co lies 0.65 Å sideways from a site of Mo, with 5 Te at 2.51 (×2) and 2.56 (×3) Å and 2 Mo at 3.02 and 3.09 Å. A site of Te is empty, and around it Mo–Mo is 4.35 Å, against 3.51 Å in the perfect sheet. Of the host's atoms, these have drawn together: Mo–Mo from 3.51 to 3.11 Å, Mo–Mo from 3.51 to 3.14 Å and Mo–Mo from 3.51 to 3.15 Å. Its moments are opposed (a broken-symmetry state), so this isn't a true gap between multiplets."}]}, {"charge": 0, "method": "HSE06", "net_spin_μB": 3, "structure": "One Te lies 1.79 Å inwards and 0.24 Å sideways from a site of Te, with 1 Co at 2.51 Å and 2 Mo at 2.58 Å. One Co lies 0.73 Å sideways from a site of Mo, with 5 Te at 2.51 Å and 2 Mo at 2.99 Å. A site of Te is empty, and around it Mo–Mo is 4.22 Å, against 3.51 Å in the perfect sheet.", "largest_moments_μB": ["Mo 1.22", "Mo 1.21", "Co 0.93", "Mo -0.37", "Mo -0.37", "Mo -0.35", "Mo 0.28"], "Bader_charges_e": ["Te -0.29", "Co +0.12"], "one_electron_levels_in_the_gap_eV": {"HSE06": ["1.02: up, empty, 64% on Mo, 30% on Te, 6% on Co", "1.31: up, empty, 68% on Mo, 32% on Te", "1.47: up, empty, 62% on Mo, 37% on Te", "1.52: up, empty, 57% on Te, 39% on Mo", "0.88: down, empty, 71% on Mo, 26% on Te", "1.07: down, empty, 66% on Mo, 28% on Te, 6% on Co", "1.50: down, empty, 75% on Mo, 25% on Te"], "r²SCAN+rVV10 with spin–orbit coupling": ["0.40: empty", "0.58: empty", "0.75: empty", "0.83: empty", "0.89: empty", "1.02: empty"]}, "nearest_atoms": ["Te 0.00 0.51 0.00", "Co 0.00 -2.01 0.00", "Te 1.79 -2.27 1.73", "Te 1.80 -2.27 -1.74", "Te -1.80 -2.27 1.73", "Te -1.80 -2.27 -1.74", "Mo 2.11 1.99 0.00", "Mo -2.11 1.99 0.00", "Mo 1.86 -4.35 0.00", "Mo -1.86 -4.35 0.00", "Te -1.76 3.81 1.89", "Te 1.76 3.81 1.89", "Te -1.76 3.81 -1.89", "Te 1.76 3.81 -1.89", "Te 3.57 0.72 1.86", "Te -3.57 0.72 1.86", "Te 3.57 0.72 -1.86", "Te -3.57 0.72 -1.86", "Mo 3.64 -1.24 0.00", "Mo -3.64 -1.24 0.00", "Te 0.00 -5.31 -1.75", "Te 0.00 -5.30 1.75", "Mo 0.00 4.65 0.00"], "next_states_found": [{"higher_by_eV": {"HSE06": 0.0}, "net_spin_μB": 1, "structure": "One Te lies 1.79 Å inwards and 0.18 Å sideways from a site of Te, with 1 Co at 2.54 Å and 2 Mo at 2.58 Å. One Co lies 0.69 Å sideways from a site of Mo, with 5 Te at 2.50 (×2) and 2.54 (×3) Å and 2 Mo at 3.01 and 3.05 Å. A site of Te is empty, and around it Mo–Mo is 4.31 Å, against 3.51 Å in the perfect sheet. Of the host's atoms, these have drawn together: Mo–Mo from 3.51 to 3.14 Å. Its moments are opposed (a broken-symmetry state), so this isn't a true gap between multiplets."}]}, {"charge": -1, "method": "HSE06", "net_spin_μB": 2, "structure": "One Te lies 1.79 Å inwards and 0.19 Å sideways from a site of Te, with 1 Co at 2.57 Å and 2 Mo at 2.58 Å. One Co lies 0.74 Å sideways from a site of Mo, with 5 Te at 2.50 (×2), 2.54 (×2) and 2.57 Å and 2 Mo at 3.00 and 3.07 Å. A site of Te is empty, and around it Mo–Mo is 4.25 Å, against 3.51 Å in the perfect sheet. Of the host's atoms, these have drawn together: Mo–Mo from 3.51 to 3.16 Å.", "largest_moments_μB": ["Co 1.62", "Mo 1.27", "Mo 1.24", "Mo -0.60", "Mo -0.55", "Mo -0.54", "Mo -0.31"], "Bader_charges_e": ["Te -0.34", "Co +0.26"], "one_electron_levels_in_the_gap_eV": {"HSE06": ["0.11: up, filled, 69% on Mo, 30% on Te", "0.23: up, filled, 68% on Mo, 30% on Te", "1.18: up, empty, 63% on Mo, 31% on Te, 6% on Co", "1.41 (×2): up, empty, 52% on Te, 40% on Mo, 8% on Co", "1.55: up, empty, 57% on Te, 39% on Mo", "0.12: down, filled, 69% on Mo, 27% on Te", "0.20: down, filled, 70% on Mo, 28% on Te", "1.27: down, empty, 57% on Mo, 35% on Te, 8% on Co"], "r²SCAN+rVV10 with spin–orbit coupling": ["0.03: filled", "0.17: filled", "0.23: filled", "0.58: empty", "0.86: empty", "0.94: empty", "0.99: empty"]}, "charge_correction_eV": 0.62, "nearest_atoms": ["Te 0.04 0.55 0.00", "Co -0.07 -2.02 0.00", "Te -1.80 -2.34 1.78", "Te -1.80 -2.34 -1.78", "Te 1.78 -2.27 1.72", "Te 1.78 -2.27 -1.72", "Mo 2.16 2.01 0.00", "Mo -2.10 1.99 0.00", "Mo -1.93 -4.38 0.00", "Mo 1.93 -4.35 0.00", "Te -1.74 3.81 -1.89", "Te -1.74 3.81 1.89", "Te 1.78 3.82 1.89", "Te 1.78 3.82 -1.89", "Te -3.55 0.69 1.86", "Te -3.55 0.69 -1.86", "Mo -3.57 -1.28 0.00", "Te 3.60 0.71 1.86", "Te 3.60 0.71 -1.86", "Mo 3.65 -1.26 0.00", "Te 0.01 -5.31 1.71", "Te 0.01 -5.31 -1.71", "Mo 0.02 4.63 0.00"], "next_states_found": [{"higher_by_eV": {"HSE06": 0.08}, "net_spin_μB": 0, "structure": "One Te lies 1.79 Å inwards and 0.20 Å sideways from a site of Te, with 1 Co at 2.54 Å and 2 Mo at 2.58 Å. One Co lies 0.71 Å sideways from a site of Mo, with 5 Te at 2.50 (×2) and 2.54 (×3) Å and 2 Mo at 2.99 and 3.06 Å. A site of Te is empty, and around it Mo–Mo is 4.30 Å, against 3.51 Å in the perfect sheet. Its moments are opposed (a broken-symmetry state), so this isn't a true gap between multiplets."}, {"higher_by_eV": {"HSE06": 0.13}, "net_spin_μB": 4, "structure": "One Te lies 1.79 Å inwards and 0.24 Å sideways from a site of Te, with 1 Co at 2.52 Å and 2 Mo at 2.58 Å. One Co lies 0.73 Å sideways from a site of Mo, with 5 Te at 2.52 Å and 2 Mo at 2.99 and 3.01 Å. A site of Te is empty, and around it Mo–Mo is 4.09 Å, against 3.51 Å in the perfect sheet. Of the host's atoms, these have drawn together: Mo–Mo from 3.51 to 3.09 Å. Its moments are opposed (a broken-symmetry state), so this isn't a true gap between multiplets."}]}, {"charge": -2, "method": "HSE06", "net_spin_μB": 1, "structure": "One Te lies 1.78 Å inwards and 0.32 Å sideways from a site of Te, with 1 Co at 2.49 Å and 2 Mo at 2.59 Å. One Co lies 0.78 Å sideways from a site of Mo, with 5 Te at 2.50 Å and 2 Mo at 2.96 Å. A site of Te is empty, and around it Mo–Mo is 4.15 Å, against 3.51 Å in the perfect sheet.", "largest_moments_μB": ["Mo 1.33", "Mo 1.32", "Co -0.84", "Mo -0.67", "Mo -0.67", "Mo -0.31", "Mo 0.23"], "Bader_charges_e": ["Te -0.30", "Co +0.12"], "one_electron_levels_in_the_gap_eV": {"HSE06": ["0.22: up, filled, 61% on Mo, 35% on Te", "0.25: up, filled, 65% on Mo, 33% on Te", "1.49: up, empty, 68% on Mo, 32% on Te", "0.21: down, filled, 71% on Mo, 27% on Te", "0.40: down, filled, 67% on Mo, 31% on Te", "1.40: down, empty, 54% on Mo, 37% on Te, 10% on Co"], "r²SCAN+rVV10 with spin–orbit coupling": ["0.22 (×2): filled", "0.25: filled", "0.37: filled", "1.00: empty"]}, "charge_correction_eV": 2.55, "nearest_atoms": ["Te 0.00 0.46 0.01", "Co 0.00 -2.03 0.01", "Te 1.81 -2.24 1.73", "Te 1.81 -2.24 -1.72", "Te -1.81 -2.24 1.73", "Te -1.80 -2.24 -1.71", "Mo -2.07 2.01 0.00", "Mo 2.07 2.01 0.00", "Mo -1.88 -4.32 0.00", "Mo 1.88 -4.32 0.00", "Te -1.76 3.85 -1.88", "Te 1.76 3.85 -1.88", "Te 1.76 3.86 1.88", "Te -1.76 3.86 1.88", "Te 3.57 0.75 -1.84", "Te -3.57 0.75 -1.84", "Te 3.57 0.75 1.85", "Te -3.57 0.75 1.85", "Te 0.00 -5.26 1.74", "Te 0.00 -5.26 -1.74", "Mo -3.68 -1.24 0.00", "Mo 3.68 -1.24 0.01"], "next_states_found": [{"higher_by_eV": {"HSE06": 0.05}, "net_spin_μB": 3, "structure": "One Te lies 1.79 Å inwards and 0.29 Å sideways from a site of Te, with 1 Co at 2.51 Å and 2 Mo at 2.57 and 2.60 Å. One Co lies 0.78 Å sideways from a site of Mo, with 5 Te at 2.51 Å and 2 Mo at 2.98 Å. A site of Te is empty, and around it Mo–Mo is 4.06 Å, against 3.51 Å in the perfect sheet. Of the host's atoms, these have drawn together: Mo–Mo from 3.51 to 3.12 Å. Its moments are opposed (a broken-symmetry state), so this isn't a true gap between multiplets."}, {"higher_by_eV": {"HSE06": 0.17}, "net_spin_μB": 3, "structure": "One Te lies 1.79 Å inwards and 0.14 Å sideways from a site of Te, with 2 Mo at 2.58 Å and 1 Co at 2.60 Å. One Co lies 0.72 Å sideways from a site of Mo, with 5 Te at 2.50 (×2), 2.55 (×2) and 2.60 Å and 2 Mo at 2.99 and 3.08 Å. A site of Te is empty, and around it Mo–Mo is 4.24 Å, against 3.51 Å in the perfect sheet. Of the host's atoms, these have drawn together: Mo–Mo from 3.51 to 3.13 Å and Mo–Mo from 3.51 to 3.14 Å. Its moments are opposed (a broken-symmetry state), so this isn't a true gap between multiplets."}]}], "lowest_neutral_shapes_of_the_search": [{"method": "r²SCAN+rVV10, roughly, in the small cell", "above_the_lowest_eV": 0.0, "net_spin_μB": 3, "structure": "One Te lies 1.79 Å inwards and 0.27 Å sideways from a site of Te, with 1 Co at 2.45 Å and 2 Mo at 2.57 and 2.61 Å. One Co lies 0.68 Å sideways from a site of Mo, with 5 Te at 2.45 and 2.50 (×4) Å and 2 Mo at 3.00 and 3.03 Å. A site of Te is empty, and around it Mo–Mo is 4.24 Å, against 3.54 Å in the perfect sheet. Of the host's atoms, these have drawn together: Mo–Mo from 3.54 to 3.18 Å."}, {"method": "r²SCAN+rVV10, roughly, in the small cell", "above_the_lowest_eV": 0.01, "net_spin_μB": 1, "structure": "One Te lies 1.79 Å inwards and 0.17 Å sideways from a site of Te, with 1 Co at 2.45 Å and 2 Mo at 2.56 and 2.60 Å. One Co lies 0.62 Å sideways from a site of Mo, with 5 Te at 2.46 (×3) and 2.55 (×2) Å and 3 Mo at 2.94 and 3.21 (×2) Å. A site of Te is empty, and around it Mo–Mo is 4.35 Å, against 3.54 Å in the perfect sheet. Of the host's atoms, these have drawn together: Mo–Mo from 3.54 to 3.14 Å, Mo–Mo from 3.54 to 3.18 Å and Mo–Mo from 3.54 to 3.19 Å."}, {"method": "r²SCAN+rVV10, roughly, in the small cell", "above_the_lowest_eV": 0.45, "net_spin_μB": 1, "structure": "One Co lies 0.18 Å along the normal and 0.46 Å sideways from a site of Mo, with 5 Te at 2.47, 2.50, 2.54 (×2) and 2.60 Å and 2 Mo at 3.12 and 3.27 Å. A site of Te is empty, and around it Mo–Mo is 3.73 Å, against 3.54 Å in the perfect sheet. The two sites are 2.72 Å apart."}, {"method": "r²SCAN+rVV10, roughly, in the small cell", "above_the_lowest_eV": 1.0, "net_spin_μB": 1, "structure": "One Te lies 1.44 Å from the sheet's middle plane, with 1 Co at 2.53 Å, 2 Mo at 2.82 and 2.84 Å and 2 Te at 3.03 and 3.30 Å. One Co lies 0.30 Å along the normal and 0.44 Å sideways from a site of Mo, with 5 Te at 2.45 (×2), 2.52 (×2) and 2.54 Å and 2 Mo at 3.10 and 3.17 Å. A site of Te is empty, and around it Mo–Mo is 3.91 Å, against 3.54 Å in the perfect sheet. A site of Te is empty, and around it Mo–Mo is 3.77 Å, against 3.54 Å in the perfect sheet. Of the host's atoms, these have drawn together: Mo–Mo from 3.54 to 3.16 Å."}], "run_times": ["r²SCAN+rVV10 single point in our DFT code (36 atoms): 14 s on 4 vCPUs (AMD EPYC).", "r²SCAN+rVV10 rough relaxations of the search, up to eight in turn, in our DFT code, 19 runs (35 atoms): 99 to 1,494 s each on 4 vCPUs (AMD EPYC 9755).", "relaxations with a learned potential, and not DFT (35 atoms): 5 s on one shared H100.", "relaxations with the learned potential PET-MAD, and not DFT (35 atoms): 119 s on 16 vCPUs (AMD EPYC).", "r²SCAN+rVV10 single point in our DFT code, 7 runs (107 to 108 atoms): 46 to 399 s each on 16 vCPUs (AMD EPYC, AMD EPYC 9755).", "r²SCAN+rVV10 relaxation in our DFT code, 18 runs (107 atoms): 469 to 1,754 s each on 16 vCPUs (AMD EPYC 9755, Intel Xeon, Intel Xeon 6975P-C).", "HSE06 single point in our DFT code (108 atoms): 14 s on one H100.", "HSE06 relaxation in our DFT code, 27 runs (107 atoms): 17 to 54 s each on one H100.", "HSE06 search for a lower electronic state in our DFT code, 5 runs (107 atoms): 92 to 166 s each on one H100.", "r²SCAN+rVV10 search for a lower electronic state in our DFT code, 5 runs (107 atoms): 923 to 3,361 s each on 16 vCPUs (AMD EPYC 9755, Intel Xeon 6975P-C).", "screened hybrid single point in our DFT code (108 atoms): 43 s on one H200.", "screened hybrid single point with a search for a lower electronic state in our DFT code, 5 runs (107 atoms): 205 to 236 s each on one H100.", "rev-vdW-DF2 single point in our DFT code (108 atoms): 26 s on 16 vCPUs (AMD EPYC).", "rev-vdW-DF2 relaxation with a search for a lower electronic state in our DFT code, 5 runs (107 atoms): 392 to 568 s each on 16 vCPUs (AMD EPYC 9755, Intel Xeon 6975P-C, Intel Xeon Platinum 8488C).", "r²SCAN+rVV10 spin–orbit single point in our DFT code (108 atoms): 17 s on one H100.", "r²SCAN+rVV10 spin–orbit single point with a search for a lower electronic state in our DFT code, 5 runs (107 atoms): 59 to 95 s each on one H100."]}